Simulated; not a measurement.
{"formula": "Sc5AsSe4", "space_group": "Immm", "property": "core-level shift in X-ray photoemission", "of": {"line": "As 3d", "reference": "arsenic, in space group 166"}, "method": {"name": "r²SCAN without spin–orbit coupling, with a core electron lifted to the Fermi level on one atom in a supercell of 80 atoms, and the valence electrons relaxed (ΔSCF). Our own script subtracts the reference crystal's result", "program": "VASP 6.6.1", "known_error": "In our tests on 43 lines of metals it missed the measured shifts by 0.3 eV on average, and Pd's and Pt's in intermetallics were about 0.6 too high."}, "notes": ["A positive shift is a higher binding energy than the reference's. The initial-state part is from the level's depth in the ground state, and the screening part is positive where the hole is screened less well than in the reference. Satellites, vibrations and surfaces are left out.", "The level's depth is from the crystal's own cell, and the screening part from two runs of the supercell with the same settings, with the hole and without. There the hole's atom is a species of its own, and the others may have softer PAW files.", "The reference was calculated at its measured structure."], "caution": "Some of these results are doubtful; see the notes after them.", "values": {"binding_energy_from_the_fermi_level_eV": 40.62, "binding_energy_shift_eV": -1.08, "initial_state_part_eV": -1.18, "screening_part_eV": 0.1, "counted_from": "the Fermi level", "reference_counted_from": "the Fermi level"}, "structure": {"cell": {"a": 3.865, "b": 5.454, "c": 19.349}, "sites": [["Sc", "2a", 0, 0, 0], ["Sc", "4i", 0, 0, 0.2013], ["Sc", "4i", 0, 0, 0.4045], ["As", "2d", 0.5, 0, 0.5], ["Se", "4j", 0.5, 0, 0.1011], ["Se", "4j", 0.5, 0, 0.3011]], "relaxed_in": "r²SCAN", "starting_structure": "a calculated one from the Alexandria database"}, "ground_state": {"method": "r²SCAN", "program": "our DFT code", "energy_above_hull_meV_per_atom": 20, "magnetic_order": "none"}, "notes_on_the_results": {"notes": ["In the supercell of the reference, arsenic, the hole raises the Fermi level by 0.2 eV, so these energies may all be too low by up to that much."]}, "run_times": {"this_property": ["VASP, r²SCAN ground state with its core levels, 2 runs: 33 s (2 atoms, 5,488 k-points) and 3.0 min (10 atoms, 480 k-points) on 16 vCPUs (AMD EPYC).", "VASP, r²SCAN ΔSCF core-level binding energy from a ground state and a core-hole run, 2 runs: 2.6 min (32 atoms, 28 k-points) and 28 min (80 atoms, 18 k-points) on 16 vCPUs (AMD EPYC).", "Together these used 9.2 vCPU-hours.", "Its runs, timed or not, include those on its reference."]}}